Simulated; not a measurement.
{"formula": "W", "space_group": "Pm-3n", "property": "a calculation that gave no result", "of": {"calculation": "a search for hops corrected by DFT", "settings": {"ion": "W", "by": "interstitial", "directions": 1}}, "method": {"name": "a search for hops corrected by DFT, for the crystal as relaxed in r²SCAN", "program": "UPET 0.3.1, and the DFT code"}, "notes": ["The remaining notes are on the crystal's structure and ground state.", "A real form can lie above another if it is made at high pressure or temperature. DFT can also misrank two forms, as r²SCAN puts rutile above anatase, and hcp Co above bcc."], "structure": {"cell": {"a": 5.054}, "sites": [["W", "2a", 0, 0, 0], ["W", "6c", 0.25, 0, 0.5]], "relaxed_in": "r²SCAN", "starting_structure": "a calculated one from the Open Quantum Materials Database"}, "ground_state": {"method": "r²SCAN", "program": "dft", "energy_above_hull_meV_per_atom": 111, "magnetic_order": "none"}, "notes_on_the_results": {"notes": ["No barrier is given for interstitial W, since DFT didn't settle the saddle in 10 steps from the learned potential's structure. The search ran in the learned potential PET-MAD, in a supercell of 64 atoms that repeats every 10.1 Å, with the crystal's lattice held. The interstitial is neutral, since the crystal is a metal. As the potential relaxes it in this supercell, without DFT, the interstitial can rest in several forms. Form A is at (0.22, 0.22, 0.22), with 5 W at 2.35 to 2.46 Å. Form B, which is 0.15 eV higher, is at (0.00, 0.25, 0.50), with 4 W at 2.33 Å. Form C, which is 0.30 eV higher, is a pair of W atoms 2.50 Å apart that share one W1 site. In r²SCAN, form A is the lowest, and form B is 0.70 eV higher and form C is 1.14 eV higher. Energies are counted from the interstitial's lowest form, and the potential's values, in the same supercell, are in brackets. Those, and the lengths of the hops, come from structures that the potential relaxed and DFT didn't. The interstitial's hop calculated in r²SCAN is one from form A to form C, of 1.26 Å along ⟨111⟩, with its saddle at 1.18 eV (0.32). DFT's steps broke off before they had settled the saddle at 1.18 eV, so that energy is only the last step's, and is no result. The potential's own energies, on structures that it relaxed and DFT didn't, give 0.32 eV in this supercell. Taken as they stand, DFT's give a path along ⟨111⟩ at 1.18 eV. That figure comes from a run that broke down, so it is no result. The potential's own figures are also in doubt, since the interstitial's forms shift against each other by 0.45 eV between supercells of 64 and 256 atoms. Within one search, any second potential only recalculates the energies, with no atom moved, and its figures aren't given here.", "The remaining notes are on the crystal's structure and ground state.", "The crystal lies 111 meV per atom above another structure of this formula, a measured one (COD 9006486) in space group Im-3m."]}, "run_times": {"this_calculation": ["The learned potential PET-MAD, relaxations and nudged elastic bands for an interstitial's hops (65 atoms, at least 10 paths, minima and saddles relaxed again with 257 atoms): 8.2 min on 16 vCPUs (Intel Xeon).", "The learned potential PET-MAD, finite-difference Hessian to precondition DFT's steps, 4 runs (65 atoms): 41 to 75 s each on 4 vCPUs, summing to 3.8 min.", "r²SCAN single point, 21 runs (65 atoms, 54 k-points): 65 s to 6.0 min each on 16 vCPUs, summing to 51 min.", "Together these used 16 vCPU-hours."]}}